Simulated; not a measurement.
{"formula": "SrYPt2As2", "space_group": "P6_3/mmc", "property": "plasma frequency and Fermi velocity", "method": {"name": "r²SCAN", "program": "The DFT code and BoltzTraP2 26.3.1", "known_error": "In our tests on 28 metals, its plasma frequencies missed the measured ones by 13% in the median and were mostly too high, most of all in the magnets Fe and FeSn, at 1.7 and 2.6 times the measured."}, "notes": ["BoltzTraP2 interpolated the bands from 455 irreducible k-points. The sums over the Fermi surface are at 300 K, without spin–orbit coupling. The plasma frequency is Drude's, unscreened. All electrons are taken to have one mean free path λ, which isn't calculated. Correlations that make electrons heavier are left out."], "structure": {"cell": {"a": 4.267, "c": 16.742}, "sites": [["Sr", "2b", 0, 0, 0.25], ["Y", "2a", 0, 0, 0], ["Pt", "4f", "1/3", "2/3", 0.1111], ["As", "4f", "1/3", "2/3", 0.6194]], "relaxed_in": "r²SCAN", "starting_structure": "a calculated one, made by putting other elements into a structure from the Materials Project or the Crystallography Open Database and relaxing it with the learned potential PET-OMat"}, "values": {"plasma_frequency_eV": 3.89, "rms_fermi_velocity_1e5_m_per_s": 6.42, "resistivity_times_mean_free_path_1e-16_ohm_m2": 23.0, "lowest_plasma_frequency_eV": 1.46, "highest_plasma_frequency_eV": 4.66, "resistivity_times_mean_free_path_along_best_axis_1e-16_ohm_m2": 17.2, "resistivity_times_mean_free_path_along_worst_axis_1e-16_ohm_m2": 70.6}, "ground_state": {"method": "r²SCAN", "program": "dft", "energy_above_hull_meV_per_atom": 0, "magnetic_order": "none"}, "notes_on_the_results": {"notes": ["The plasma frequency is 4.66 eV in the ab plane and 1.46 along c, with a root mean square of 3.89. On their own k-mesh, these sums have 0.31 states per eV and atom at the Fermi level.", "The resistivity times λ is 17.2 × 10⁻¹⁶ Ω m² in the ab plane and 70.6 along c, with a harmonic mean of 23.0."]}, "run_times": {"this_property": ["r²SCAN single point with band energies (12 atoms, 243 k-points, bands at 32 k-points): 21 s on 4 vCPUs (AMD EPYC).", "r²SCAN single point with band energies, 6 runs (12 atoms, 243 k-points): from 12 s (bands at 81 k-points) to 33 s (bands at 320 k-points) on 16 vCPUs (AMD EPYC), summing to 2.5 min.", "BoltzTraP2, band interpolation and Boltzmann transport, 4 runs (12 atoms, 9 bands): from 7 s (32 irreducible k-points) to 11 s (455 irreducible k-points) on 4 vCPUs (AMD EPYC), summing to 32 s.", "Together these used 43 vCPU-minutes."]}}